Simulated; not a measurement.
{"formula": "C10H12IN3O", "space_group": "P-1", "property": "spin–orbit splittings at the band edges", "method": {"name": "r²SCAN with spin–orbit coupling", "program": "dft", "known_error": "In our tests on 11 semiconductors with no atom heavier than tellurium, r²SCAN's split-off energies were typically 5% under the measured ones (in Carrier and Wei, arXiv:cond-mat/0403409), while its gaps are usually too narrow, and its spin splittings have had only one test against measurement (Sakano et al., arXiv:1205.3005)."}, "notes": ["The bands, and so the gap, were made self-consistent with spin–orbit coupling, with no atom moved.", "The crystal has an inversion, which with time reversal keeps every level twofold, so no band's spins are split.", "Coordinates of k are in the reciprocal axes of the conventional cell.", "The remaining notes are on the crystal's structure and ground state.", "In a crystal of molecules, the gap in r²SCAN+rVV10 was typically 35 to 45% narrower than by G₀W₀ in our tests.", "With spin–orbit coupling a gap in r²SCAN+rVV10 is usually too narrow, so it needn't be nearer the real one than the gap without."], "structure": {"cell": {"a": 7.206, "b": 8.804, "c": 9.414, "alpha": 104.17, "beta": 106.82, "gamma": 92.13}, "sites": [["C", "2i", 0.101, 0.331, 0.2933], ["C", "2i", 0.1201, 0.215, 0.1692], ["C", "2i", 0.1337, 0.2995, 0.4346], ["C", "2i", 0.1714, 0.0712, 0.1929], ["C", "2i", 0.1827, 0.1494, 0.4462], ["C", "2i", 0.271, 0.9837, 0.6263], ["C", "2i", 0.3031, 0.9738, 0.7782], ["C", "2i", 0.3616, 0.8384, 0.8157], ["C", "2i", 0.3599, 0.725, 0.5582], ["C", "2i", 0.3906, 0.7106, 0.7042], ["H", "2i", -0.0069, 0.3365, 0.8272], ["H", "2i", 0.0601, 0.4446, 0.278], ["H", "2i", 0.0965, 0.2375, 0.0577], ["H", "2i", 0.1214, 0.3856, 0.5349], ["H", "2i", 0.1902, 0.9763, 0.1015], ["H", "2i", 0.1896, 0.2025, 0.674], ["H", "2i", 0.2074, 0.4158, 0.8948], ["H", "2i", 0.2772, 0.8725, 0.4117], ["H", "2i", 0.2793, 0.0746, 0.8608], ["H", "2i", 0.384, 0.8276, 0.9317], ["H", "2i", 0.379, 0.6357, 0.4631], ["H", "2i", 0.4388, 0.6039, 0.7337], ["O", "2i", 0.1198, 0.3348, 0.8085], ["N", "2i", 0.2019, 0.0376, 0.3284], ["N", "2i", 0.2106, 0.1149, 0.5862], ["N", "2i", 0.301, 0.8589, 0.522], ["I", "2i", 0.3405, 0.6443, 0.142]], "relaxed_in": "r²SCAN+rVV10", "starting_structure": "a measured one from the Crystallography Open Database"}, "values": {"r²SCAN_gap_without_the_coupling_eV": 2.59, "r²SCAN_gap_with_the_coupling_eV": 2.38, "valence_top_at": "Γ", "conduction_bottom_at": "near k = (0.13, −0.46, 0.38)", "valence_spin_splitting_meV": 0, "valence_spin_splitting_coefficient_α_eV_Å": 0, "conduction_spin_splitting_meV": 0, "conduction_spin_splitting_coefficient_α_eV_Å": 0}, "ground_state": {"method": "r²SCAN+rVV10", "program": "dft", "energy_above_hull_meV_per_atom": 166, "magnetic_order": "none"}, "notes_on_the_results": {"notes": ["Without the coupling, neither edge is a threefold level that lies clear of the other bands, so no split-off energy is given."]}, "run_times": {"this_property": ["r²SCAN single point, 2 runs (54 atoms): 12 s (16 k-points) and 23 s (80 k-points) on 16 vCPUs (Intel Xeon).", "r²SCAN single point with band energies, 2 runs (54 atoms, 16 k-points): 6 s (bands at 14 k-points) and 63 s (bands at 76 k-points) on 16 vCPUs.", "r²SCAN+SOC single point with band energies (54 atoms, 16 k-points, with a search for the band edges over many further k-points): 26 s on 16 vCPUs (Intel Xeon).", "Together these used 35 vCPU-minutes."]}}